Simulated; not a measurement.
{"formula": "BaZnOS", "space_group": "Cmcm", "property": "refractive index and optical absorption", "method": {"name": "r²SCAN by independent particles, moved to HSE06's gap, without excitons, local fields, phonons or spin–orbit coupling", "program": "dft", "known_error": "In our tests on 54 crystals with direct gaps over 1.2 eV, it missed the refractive index measured below the gap by 3% on average, while Abbe numbers were about a quarter too high, and absorption near the edge was often only half the measured."}, "notes": ["The onsets share the error of HSE06's gap. In our tests on 150 semiconductors to which it gave 1 to 4 eV, HSE06 missed the measured gap by 0.3 eV on average, and was up to about 1 eV too narrow in ionic ones.", "The remaining notes are on the crystal's structure and ground state.", "The gap in r²SCAN is typically 20 to 30% too narrow, by our tests."], "values": {"refractive_index_at_long_wavelengths": 2.14, "electronic_permittivity": 4.57, "refractive_index_at_589_nm": 2.21, "refractive_index_at_589_nm_by_polarisation": {"along a": 2.3, "along b": 2.2, "along c": 2.12}, "birefringence_at_long_wavelengths": 0.15, "birefringence_at_589_nm": 0.176, "abbe_number": 23, "onset_of_direct_absorption_at_1_per_μm_eV": 4.04, "onset_above_band_gap_eV": 0.63, "onset_of_direct_absorption_at_10_per_μm_eV": 4.63, "direct_absorption_at_589_nm_per_μm": 0, "efficiency_of_an_ideal_solar_cell_0.5_μm_thick_by_direct_absorption_percent": 0.2}, "structure": {"cell": {"a": 3.955, "b": 12.904, "c": 6.125}, "sites": [["Ba", "4c", 0, 0.3926, 0.25], ["Zn", "4c", 0, 0.0971, 0.25], ["O", "4a", 0, 0, 0], ["S", "4c", 0, 0.6918, 0.25]], "relaxed_in": "r²SCAN", "starting_structure": "a measured one from the Crystallography Open Database"}, "measured": ["The measured optical gap is 3.9 ± 0.3 eV, at an unstated temperature, by diffuse-reflectance spectroscopy, taken here to be of the form with space group Cmcm (Broadley et al., Inorganic Chemistry, 2005).", "A measured optical gap includes the effect of vibrations, which usually narrow it, by as much as 1 eV in the widest gaps. The exciton's binding lowers it too, and only some calculations include that. It can lie above a calculated one where the gap is indirect or forbidden, or where it is read from a Tauc plot, which depends on the kind of transition that is assumed."], "ground_state": {"method": "r²SCAN", "program": "dft", "energy_above_hull_meV_per_atom": 0, "magnetic_order": "none"}, "notes_on_the_results": {"notes": ["Every transition is moved up by 0.72 eV, which makes the least direct gap 3.69 eV, as in HSE06. The band gap in HSE06 is 3.41 eV, and without phonons nothing is absorbed between the two.", "The transition across r²SCAN's least direct gap, at Γ, is allowed: its Kane energy 2|p|²/m is 1.2 eV, as a mean over polarisations (0.00 along a, 0.00 along b and 3.7 along c).", "Direct absorption that is under 1 per μm, but can still matter in a thick piece, begins at the least direct gap of 3.69 eV.", "Some polarisation reaches 1 per μm at 3.75 eV, and at 4.15 eV all of them do, a spread of 0.41 eV. By axis, it is first reached at 4.05 eV along a, 4.15 eV along b and 3.75 eV along c.", "Up to 11 eV, the mean ε₂, smoothed, has a peak of 7.5 at 7.8 eV."]}, "run_times": {"this_property": ["HSE06 single point (8 atoms, 72 k-points): 15 s on 16 vCPUs (AMD EPYC).", "r²SCAN single point with independent-particle optics, 2 runs (8 atoms, 144 k-points): 6 s (1 k-point for the optics, 25 empty bands) and 95 s (41 empty bands) on 4 vCPUs (AMD EPYC).", "Together these used 11 vCPU-minutes."]}}